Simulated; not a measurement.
{"fragment": "OH", "formula": "HO", "covered_by": "CO*, 14 in the cell, or 12.5 a nm²", "face": "Mo(110)", "about": "Part of a network of reactions for the thermal atomic layer deposition of Mo on itself. The slab was cut from the crystal at rev-vdW-DF2's lattice (a = 3.149 Å), and is 6.7 Å thick, with its lowest 50% of atoms held. In rev-vdW-DF2's tests of this slab with Cl, CO and an adatom, a finer k-mesh than the energies' moved an energy of adsorption by up to 0.03 eV (1.5%), a wider cell (where the site was the same) by 0.02 eV (0.8%), and more held layers by 0.02 eV (0.9%), where the percentages are of those energies' mean size. ", "method": "Plane-wave PAW DFT in our DFT code. rev-vdW-DF2 made the structures and vibrations, from starts that learned potentials proposed, and r²SCAN+rVV10, optB88-vdW and RPBE are single points on those structures. optB88-vdW is close kin to rev-vdW-DF2, so their agreement shows little. RPBE has no dispersion, so it binds large fragments too weakly, to the slab and to each other. A star marks what is adsorbed. Energies are electronic, with no zero-point energy unless they say so. PET-MAD ran with D3 dispersion. The slab is Mo64, with its lowest 32 atoms held, in a cell of 1.12 nm² by 22.5 Å, with a dipole correction. Its k-mesh is 2×2 shifted for structures and 3×3 for energies, which are extrapolated from a Gaussian smearing of 0.2 eV. Each energy had a search for lower electronic states. rev-vdW-DF2's also tested for a magnet, and the other methods have spin only where it found one. In a bond or a structure the slab's atoms are marked (s) and the layer's (l), and z is from the slab's highest atom under the layer alone. Atoms count as bonded within 1.22 times the sum of their covalent radii plus 0.1 Å, and hollows of different stacking aren't told apart. Wavenumbers are with the slab held still, so by the reduced mass the stretch of a bond to one of its atoms is too low, by up to about half where that atom is much the lighter. The layer is held still too, so the stretch of a heavy atom's bond to one of its light atoms can be several times too low. The layer's copies are spectators, and whatever the equation names is added to them. Every structure has that same count, which stay whole on the slab but are arranged anew, and its energy is taken against the layer alone, as its own search arranged it, which needn't be the lowest way. What is added can squeeze the spectators into the rest of a small cell, which can cost more than on a wide face at this coverage. Only a metal atom that is added, bare or in a complex, may bond to spectators, and not if one of its ligands is their like. Any other bond to one counts as another species, and so as another step. Whether such a layer would form, or last at a process's temperature, isn't tested here.", "the_layer_alone_in_rev-vdW-DF2": {"copies_by_their_bonds": {"C to 1 Mo": 6, "C to 2 Mo": 4, "C to 3 Mo": 4}}, "known_errors": ["Against 9 binding energies of H, O and small molecules on Ru, Rh and Ir, derived from measurements, the mean absolute error was 0.33 eV (29% of the mean size) in rev-vdW-DF2, 0.49 (43%) in r²SCAN+rVV10, 0.33 (29%) in optB88-vdW and 0.29 (25%) in RPBE. In rev-vdW-DF2, all of them were too strong. RPBE's error is mostly that of NH₃ and two alkanes, which it binds too weakly or not at all. In rev-vdW-DF2, 7 differences between them of over 0.2 eV (0.61 on average) were 25% off, and 100% had the right sign. So rev-vdW-DF2 missed our pass mark (0.2 eV and 25%, with differences under 50% off and 85% right in sign). Trends between faces are barely tested. No measured case had a halogen, a precursor or a large ligand, or was on Mo or a compound.", "That check is of clean faces. Among spectators only two values were checked, water's binding among O on Ru and CO's barrier to burning among O on Rh (with 0.44 of a layer, against the measured 0.5), and the mean absolute error was 0.18 eV (20% of the mean size) in rev-vdW-DF2, 0.33 (37%) in r²SCAN+rVV10, 0.18 (21%) in optB88-vdW and 0.27 (30%) in RPBE. These are too few for a pass.", "A lower arrangement may exist. A fragment that is no step's reactant has seldom had such a start.", "Of 161 random states and tops on covered faces, a search twice as long from another seed found one lower by over 0.1 eV for 29 (18%), by 1.12 eV at most, and only a higher one for 25. It found one for 1 of the 2 that had none.", "In 14 random cases with no spin in the narrower cells, VASP's r²SCAN+rVV10 gave the saddles' heights over their two ends within 0.008 eV of this program's on average (1.0% of their mean size), and 0.04 eV at worst."], "search": "The learned potential PET-MAD relaxed 72 starts, and then 32 changes to the lowest. Some were set aside, as it bonded to a spectator (10 starts). Another learned potential relaxed the lowest again. DFT relaxed 6 of the proposed structures.", "reaction": "H2O(g) → OH* + 0.5 H2(g)", "its_energy_eV": {"covered": {"rev-vdW-DF2": -0.99, "r²SCAN+rVV10": -1.42, "optB88-vdW": -0.85, "RPBE": 0.14, "range": "1.56 eV, 184% of their mean size (0.57 eV without RPBE)", "signs": "differ, but only by RPBE's"}, "clean": {"rev-vdW-DF2": -1.41, "r²SCAN+rVV10": -1.56, "optB88-vdW": -1.47, "RPBE": -0.88}}, "rise_from_the_clean_face_eV": {"rev-vdW-DF2": 0.43, "r²SCAN+rVV10": 0.14, "optB88-vdW": 0.61, "RPBE": 1.02, "range": "0.88 eV, 160% of their mean size (0.47 eV without RPBE)", "signs": "agree"}, "in_rev-vdW-DF2": {"bonded": "O to 3 Mo", "bonded_on_the_clean_face": "O to 3 Mo", "bonds_to_the_slab_Å": {"O1–Mo(s)": [2.08, 2.19, 2.2]}, "own_bonds_Å": {"O1–H2": 0.98}, "bader_charge_e": -0.55, "bader_charges_e": {"O1": -1.16, "H2": 0.62}, "work_function_eV": {"the_layer_alone": 6.69, "with_it": 6.85}, "wavenumbers_cm-1": "299 366 479 674 681 3497", "to_the_nearest_spectators_Å": ["O1–C(l) 2.62", "O1–C(l) 2.94", "O1–C(l) 2.97"], "structure_Å": "O1 0.00 0.00 1.27; H2 -0.11 0.04 2.24; Mo(s) -0.16 -1.69 -0.12; Mo(s) -1.19 0.89 -0.20; Mo(s) 1.60 0.82 -0.01; C(l) 2.56 0.34 1.71; C(l) -2.91 0.26 1.59; C(l) -1.90 -2.27 1.55"}, "run_times": ["a search for a fragment's layers with the learned potential PET-MAD (104 atoms): 2,762 s on 16 vCPUs (AMD EPYC).", "anneals by molecular dynamics, and relaxations with a learned potential, and not DFT (92 atoms): 118 s on one shared H100.", "relaxations with a learned potential, and not DFT, 2 runs (92 to 94 atoms): 1 to 2 s each on one shared H100.", "rev-vdW-DF2 relaxation of a slab in our DFT code, 10 runs (92 to 94 atoms): 68 to 191 s each on 16 vCPUs (AMD EPYC, Intel Xeon).", "rev-vdW-DF2 single point on a slab in our DFT code, with a search for lower electronic states, 3 runs (92 to 94 atoms): 21 to 369 s each on 16 vCPUs (AMD EPYC).", "a search for a fragment's poses with the learned potential PET-MAD (66 atoms): 62 s on 16 vCPUs (AMD EPYC).", "a search for a fragment's poses among spectators with the learned potential PET-MAD (94 atoms): 465 s on 16 vCPUs (Intel Xeon).", "r²SCAN+rVV10 single point on a slab in our DFT code, with a search for lower electronic states, 2 runs (92 to 94 atoms): 139 to 314 s each on 16 vCPUs (AMD EPYC, Intel Xeon).", "optB88-vdW single point on a slab in our DFT code, with a search for lower electronic states, 2 runs (92 to 94 atoms): 37 to 107 s each on 16 vCPUs (AMD EPYC, Intel Xeon).", "RPBE single point on a slab in our DFT code, with a search for lower electronic states, 2 runs (92 to 94 atoms): 37 to 97 s each on 16 vCPUs (AMD EPYC, Intel Xeon).", "rev-vdW-DF2 force constants of an adsorbate by finite differences in our DFT code (94 atoms): 547 s on 16 vCPUs (Intel Xeon)."]}